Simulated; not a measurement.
{"series": "on bare α-Al₂O₃(0001): SiHL₃ dissociates at its bond to L", "what_changes": "the ligand L", "about": "These values are gathered from the members' own records, and the series may have further members that aren't given here. A pair of members is compared in the methods that have both. The methods disagree on it if two put it in opposite orders, each by more than any stated margin, and it's otherwise too close to tell if one is within that margin. Signs are counted likewise. A percentage is null where the mean size is within the margin. Agreement between methods doesn't show that they're right.", "quantities": [{"quantity": "the barrier from the lowest earlier minimum on the surface to the saddle, in eV", "methods_and_checks": ["Plane-wave PAW DFT on slabs in VASP 6.6.1, with no zero-point terms. A learned potential proposed the structures, r²SCAN+rVV10 converged them, and any other method is a single point on those. This sort of step missed our check against measurements. Against 2 measured activation energies of water's and methanol's sticking on Si(001), with zero-point terms added, r²SCAN+rVV10 was off by 0.45 eV on average (123% of their mean size), and too low in each. On the same structures the error was 0.27 eV (74%) in HSE06-D3(BJ), 0.33 eV (92%) in rev-vdW-DF2, 0.15 eV (40%) in RPBE. An apparent activation energy of sticking is only a rough measure of the saddle's energy from the gas. No precursor was checked. These checks, and any counts of repeated searches, are from calculations in our DFT code, another code. On our DFT code's structures for 81 cases, VASP's barriers and energies differed from that code's by a mean 0.016 eV in r²SCAN+rVV10 (1.4% of their mean size), by 0.009 eV or less in HSE06-D3(BJ) and RPBE (under 1%), and by 0.031 eV in rev-vdW-DF2 (3%). In the 38 quickest of 64 cases that were repeated whole, r²SCAN+rVV10's values differed by a median 0.013 eV (1%). But three of those searches ended with another path or site, and had values up to fourfold, or 1.5 eV, apart. RPBE has no dispersion term, so can put a state that dispersion binds, as it does a large adsorbed molecule, far too high. The methods' agreement is therefore also counted without it."], "members": [{"member": "Cl", "note": "Its own record lists a doubt.", "r²SCAN+rVV10": 0.86, "HSE06-D3(BJ)": 0.84, "rev-vdW-DF2": 0.76, "RPBE": 0.84}, {"member": "NMe₂", "r²SCAN+rVV10": 0.55, "HSE06-D3(BJ)": 0.56, "rev-vdW-DF2": 0.46, "RPBE": 0.59}], "agreement": {"margin": 0.03, "all methods but RPBE": {"on_each_member's_sign": {"agree": 2, "disagree": 0}, "on_each_pair's_order": {"agree": 1, "disagree": 0}}, "all methods": {"on_each_member's_sign": {"agree": 2, "disagree": 0}, "on_each_pair's_order": {"agree": 1, "disagree": 0}}, "HSE06-D3(BJ) against r²SCAN+rVV10": {"on_each_member's_sign": {"agree": 2, "disagree": 0}, "on_each_pair's_order": {"agree": 1, "disagree": 0}, "mean_difference": -0.005, "mean_absolute_difference_as_percent_of_the_mean_size": 2.1, "mean_absolute_difference_in_changes_between_members_as_percent_of_their_mean_size": 9.7}, "rev-vdW-DF2 against r²SCAN+rVV10": {"on_each_member's_sign": {"agree": 2, "disagree": 0}, "on_each_pair's_order": {"agree": 1, "disagree": 0}, "mean_difference": -0.095, "mean_absolute_difference_as_percent_of_the_mean_size": 13.5, "mean_absolute_difference_in_changes_between_members_as_percent_of_their_mean_size": 3.2}, "RPBE against r²SCAN+rVV10": {"on_each_member's_sign": {"agree": 2, "disagree": 0}, "on_each_pair's_order": {"agree": 1, "disagree": 0}, "mean_difference": 0.01, "mean_absolute_difference_as_percent_of_the_mean_size": 4.3, "mean_absolute_difference_in_changes_between_members_as_percent_of_their_mean_size": 19.4}}}, {"quantity": "the largest rise on the whole way from the reactants to the products, any desorption included, in eV", "methods_and_checks": ["Plane-wave PAW DFT on slabs in VASP 6.6.1, with no zero-point terms. A learned potential proposed the structures, r²SCAN+rVV10 converged them, and any other method is a single point on those. This sort of step missed our check against measurements. Against 2 measured activation energies of water's and methanol's sticking on Si(001), with zero-point terms added, r²SCAN+rVV10 was off by 0.45 eV on average (123% of their mean size), and too low in each. On the same structures the error was 0.27 eV (74%) in HSE06-D3(BJ), 0.33 eV (92%) in rev-vdW-DF2, 0.15 eV (40%) in RPBE. An apparent activation energy of sticking is only a rough measure of the saddle's energy from the gas. No precursor was checked. These checks, and any counts of repeated searches, are from calculations in our DFT code, another code. On our DFT code's structures for 81 cases, VASP's barriers and energies differed from that code's by a mean 0.016 eV in r²SCAN+rVV10 (1.4% of their mean size), by 0.009 eV or less in HSE06-D3(BJ) and RPBE (under 1%), and by 0.031 eV in rev-vdW-DF2 (3%). In the 38 quickest of 64 cases that were repeated whole, r²SCAN+rVV10's values differed by a median 0.013 eV (1%). But three of those searches ended with another path or site, and had values up to fourfold, or 1.5 eV, apart. RPBE has no dispersion term, so can put a state that dispersion binds, as it does a large adsorbed molecule, far too high. The methods' agreement is therefore also counted without it."], "members": [{"member": "Cl", "note": "Its own record lists a doubt.", "r²SCAN+rVV10": 0.86, "HSE06-D3(BJ)": 0.84, "rev-vdW-DF2": 0.76, "RPBE": 0.84}, {"member": "NMe₂", "r²SCAN+rVV10": 0.55, "HSE06-D3(BJ)": 0.56, "rev-vdW-DF2": 0.46, "RPBE": 0.59}], "agreement": {"margin": 0.03, "all methods but RPBE": {"on_each_member's_sign": {"agree": 2, "disagree": 0}, "on_each_pair's_order": {"agree": 1, "disagree": 0}}, "all methods": {"on_each_member's_sign": {"agree": 2, "disagree": 0}, "on_each_pair's_order": {"agree": 1, "disagree": 0}}, "HSE06-D3(BJ) against r²SCAN+rVV10": {"on_each_member's_sign": {"agree": 2, "disagree": 0}, "on_each_pair's_order": {"agree": 1, "disagree": 0}, "mean_difference": -0.005, "mean_absolute_difference_as_percent_of_the_mean_size": 2.1, "mean_absolute_difference_in_changes_between_members_as_percent_of_their_mean_size": 9.7}, "rev-vdW-DF2 against r²SCAN+rVV10": {"on_each_member's_sign": {"agree": 2, "disagree": 0}, "on_each_pair's_order": {"agree": 1, "disagree": 0}, "mean_difference": -0.095, "mean_absolute_difference_as_percent_of_the_mean_size": 13.5, "mean_absolute_difference_in_changes_between_members_as_percent_of_their_mean_size": 3.2}, "RPBE against r²SCAN+rVV10": {"on_each_member's_sign": {"agree": 2, "disagree": 0}, "on_each_pair's_order": {"agree": 1, "disagree": 0}, "mean_difference": 0.01, "mean_absolute_difference_as_percent_of_the_mean_size": 4.3, "mean_absolute_difference_in_changes_between_members_as_percent_of_their_mean_size": 19.4}}}, {"quantity": "the saddle's energy from the gas, in eV", "methods_and_checks": ["Plane-wave PAW DFT on slabs in VASP 6.6.1, with no zero-point terms. A learned potential proposed the structures, r²SCAN+rVV10 converged them, and any other method is a single point on those. This sort of step missed our check against measurements. Against 2 measured activation energies of water's and methanol's sticking on Si(001), with zero-point terms added, r²SCAN+rVV10 was off by 0.45 eV on average (123% of their mean size), and too low in each. On the same structures the error was 0.27 eV (74%) in HSE06-D3(BJ), 0.33 eV (92%) in rev-vdW-DF2, 0.15 eV (40%) in RPBE. An apparent activation energy of sticking is only a rough measure of the saddle's energy from the gas. No precursor was checked. These checks, and any counts of repeated searches, are from calculations in our DFT code, another code. On our DFT code's structures for 81 cases, VASP's barriers and energies differed from that code's by a mean 0.016 eV in r²SCAN+rVV10 (1.4% of their mean size), by 0.009 eV or less in HSE06-D3(BJ) and RPBE (under 1%), and by 0.031 eV in rev-vdW-DF2 (3%). In the 38 quickest of 64 cases that were repeated whole, r²SCAN+rVV10's values differed by a median 0.013 eV (1%). But three of those searches ended with another path or site, and had values up to fourfold, or 1.5 eV, apart. RPBE has no dispersion term, so can put a state that dispersion binds, as it does a large adsorbed molecule, far too high. The methods' agreement is therefore also counted without it."], "members": [{"member": "Cl", "note": "Its own record lists a doubt.", "r²SCAN+rVV10": -0.52, "HSE06-D3(BJ)": -0.7, "rev-vdW-DF2": -0.51, "RPBE": 0.57}, {"member": "NMe₂", "r²SCAN+rVV10": -1.97, "HSE06-D3(BJ)": -2.1, "rev-vdW-DF2": -1.8, "RPBE": 0.32}], "agreement": {"margin": 0.03, "all methods but RPBE": {"on_each_member's_sign": {"agree": 2, "disagree": 0}, "on_each_pair's_order": {"agree": 1, "disagree": 0}}, "all methods": {"on_each_member's_sign": {"agree": 0, "disagree": 2}, "on_each_pair's_order": {"agree": 1, "disagree": 0}}, "HSE06-D3(BJ) against r²SCAN+rVV10": {"on_each_member's_sign": {"agree": 2, "disagree": 0}, "on_each_pair's_order": {"agree": 1, "disagree": 0}, "mean_difference": -0.155, "mean_absolute_difference_as_percent_of_the_mean_size": 12.4, "mean_absolute_difference_in_changes_between_members_as_percent_of_their_mean_size": 3.4}, "rev-vdW-DF2 against r²SCAN+rVV10": {"on_each_member's_sign": {"agree": 2, "disagree": 0}, "on_each_pair's_order": {"agree": 1, "disagree": 0}, "mean_difference": 0.09, "mean_absolute_difference_as_percent_of_the_mean_size": 7.2, "mean_absolute_difference_in_changes_between_members_as_percent_of_their_mean_size": 11.0}, "RPBE against r²SCAN+rVV10": {"on_each_member's_sign": {"agree": 0, "disagree": 2}, "on_each_pair's_order": {"agree": 1, "disagree": 0}, "mean_difference": 1.69, "mean_absolute_difference_as_percent_of_the_mean_size": 135.7, "mean_absolute_difference_in_changes_between_members_as_percent_of_their_mean_size": 82.8}}}, {"quantity": "the adsorption energy, in eV", "methods_and_checks": ["Plane-wave PAW DFT on slabs in VASP 6.6.1, with no zero-point terms. A learned potential proposed the structures, r²SCAN+rVV10 converged them, and any other method is a single point on those. This sort of step missed our check against measurements. Against 2 measured activation energies of water's and methanol's sticking on Si(001), with zero-point terms added, r²SCAN+rVV10 was off by 0.45 eV on average (123% of their mean size), and too low in each. On the same structures the error was 0.27 eV (74%) in HSE06-D3(BJ), 0.33 eV (92%) in rev-vdW-DF2, 0.15 eV (40%) in RPBE. An apparent activation energy of sticking is only a rough measure of the saddle's energy from the gas. No precursor was checked. These checks, and any counts of repeated searches, are from calculations in our DFT code, another code. On our DFT code's structures for 81 cases, VASP's barriers and energies differed from that code's by a mean 0.016 eV in r²SCAN+rVV10 (1.4% of their mean size), by 0.009 eV or less in HSE06-D3(BJ) and RPBE (under 1%), and by 0.031 eV in rev-vdW-DF2 (3%). In the 38 quickest of 64 cases that were repeated whole, r²SCAN+rVV10's values differed by a median 0.013 eV (1%). But three of those searches ended with another path or site, and had values up to fourfold, or 1.5 eV, apart. RPBE has no dispersion term, so can put a state that dispersion binds, as it does a large adsorbed molecule, far too high. The methods' agreement is therefore also counted without it."], "members": [{"member": "Cl", "note": "Its own record lists a doubt. In its adsorbed state a bond of the surface's own has already changed.", "r²SCAN+rVV10": -1.38, "HSE06-D3(BJ)": -1.54, "rev-vdW-DF2": -1.27, "RPBE": -0.27}, {"member": "NMe₂", "r²SCAN+rVV10": -2.53, "HSE06-D3(BJ)": -2.66, "rev-vdW-DF2": -2.27, "RPBE": -0.27}], "agreement": {"margin": 0.03, "all methods but RPBE": {"on_each_member's_sign": {"agree": 2, "disagree": 0}, "on_each_pair's_order": {"agree": 1, "disagree": 0}}, "all methods": {"on_each_member's_sign": {"agree": 2, "disagree": 0}, "on_each_pair's_order": {"agree": 0, "disagree": 0, "too_close_to_tell": 1}}, "HSE06-D3(BJ) against r²SCAN+rVV10": {"on_each_member's_sign": {"agree": 2, "disagree": 0}, "on_each_pair's_order": {"agree": 1, "disagree": 0}, "mean_difference": -0.145, "mean_absolute_difference_as_percent_of_the_mean_size": 7.4, "mean_absolute_difference_in_changes_between_members_as_percent_of_their_mean_size": 2.6}, "rev-vdW-DF2 against r²SCAN+rVV10": {"on_each_member's_sign": {"agree": 2, "disagree": 0}, "on_each_pair's_order": {"agree": 1, "disagree": 0}, "mean_difference": 0.185, "mean_absolute_difference_as_percent_of_the_mean_size": 9.5, "mean_absolute_difference_in_changes_between_members_as_percent_of_their_mean_size": 13.0}, "RPBE against r²SCAN+rVV10": {"on_each_member's_sign": {"agree": 2, "disagree": 0}, "on_each_pair's_order": {"agree": 0, "disagree": 0, "too_close_to_tell": 1}, "mean_difference": 1.68, "mean_absolute_difference_as_percent_of_the_mean_size": 86.2, "mean_absolute_difference_in_changes_between_members_as_percent_of_their_mean_size": 100.0}}}, {"quantity": "the reaction energy, in eV", "methods_and_checks": ["Plane-wave PAW DFT on slabs in VASP 6.6.1, with no zero-point terms. A learned potential proposed the structures, r²SCAN+rVV10 converged them, and any other method is a single point on those. This sort of step missed our check against measurements. Against 2 measured activation energies of water's and methanol's sticking on Si(001), with zero-point terms added, r²SCAN+rVV10 was off by 0.45 eV on average (123% of their mean size), and too low in each. On the same structures the error was 0.27 eV (74%) in HSE06-D3(BJ), 0.33 eV (92%) in rev-vdW-DF2, 0.15 eV (40%) in RPBE. An apparent activation energy of sticking is only a rough measure of the saddle's energy from the gas. No precursor was checked. These checks, and any counts of repeated searches, are from calculations in our DFT code, another code. On our DFT code's structures for 81 cases, VASP's barriers and energies differed from that code's by a mean 0.016 eV in r²SCAN+rVV10 (1.4% of their mean size), by 0.009 eV or less in HSE06-D3(BJ) and RPBE (under 1%), and by 0.031 eV in rev-vdW-DF2 (3%). In the 38 quickest of 64 cases that were repeated whole, r²SCAN+rVV10's values differed by a median 0.013 eV (1%). But three of those searches ended with another path or site, and had values up to fourfold, or 1.5 eV, apart. RPBE has no dispersion term, so can put a state that dispersion binds, as it does a large adsorbed molecule, far too high. The methods' agreement is therefore also counted without it."], "members": [{"member": "Cl", "note": "Its own record lists a doubt.", "r²SCAN+rVV10": -2.81, "HSE06-D3(BJ)": -2.97, "rev-vdW-DF2": -2.7, "RPBE": -1.45}, {"member": "NMe₂", "r²SCAN+rVV10": -3.02, "HSE06-D3(BJ)": -3.27, "rev-vdW-DF2": -2.78, "RPBE": -0.91}], "agreement": {"margin": 0.03, "all methods but RPBE": {"on_each_member's_sign": {"agree": 2, "disagree": 0}, "on_each_pair's_order": {"agree": 1, "disagree": 0}}, "all methods": {"on_each_member's_sign": {"agree": 2, "disagree": 0}, "on_each_pair's_order": {"agree": 0, "disagree": 1}}, "HSE06-D3(BJ) against r²SCAN+rVV10": {"on_each_member's_sign": {"agree": 2, "disagree": 0}, "on_each_pair's_order": {"agree": 1, "disagree": 0}, "mean_difference": -0.205, "mean_absolute_difference_as_percent_of_the_mean_size": 7.0, "mean_absolute_difference_in_changes_between_members_as_percent_of_their_mean_size": 42.9}, "rev-vdW-DF2 against r²SCAN+rVV10": {"on_each_member's_sign": {"agree": 2, "disagree": 0}, "on_each_pair's_order": {"agree": 1, "disagree": 0}, "mean_difference": 0.175, "mean_absolute_difference_as_percent_of_the_mean_size": 6.0, "mean_absolute_difference_in_changes_between_members_as_percent_of_their_mean_size": 61.9}, "RPBE against r²SCAN+rVV10": {"on_each_member's_sign": {"agree": 2, "disagree": 0}, "on_each_pair's_order": {"agree": 0, "disagree": 1}, "mean_difference": 1.73, "mean_absolute_difference_as_percent_of_the_mean_size": 59.5, "mean_absolute_difference_in_changes_between_members_as_percent_of_their_mean_size": 357.1}}}]}